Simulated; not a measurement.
{"formula": "SrCa(CO3)2", "space_group": "Pmc2_1", "property": "point defect", "of": {"defect": "interstitial O"}, "method": {"name": "r²SCAN supercell at one k-point, searched from several starting structures in PBEsol, corrected for its size, and set against HSE06's band edges", "program": "VASP 6.6.1, with our DFT code for the band edges and the permittivity, our DFT code for the search for higher spins, and pydefect 0.10.1 for the correction", "known_error": "This sort of defect wasn't checked systematically, but donors' levels deeper than 0.1 eV were 0.4 eV from measured ones on average, and anion vacancies' 0.6 eV; formation energies were 0.5 eV off for Schottky and Frenkel pairs, nearly all in halides, and a like calculation of neutral oxygen vacancies was 0.8 eV off."}, "notes": ["Charges from +2 to −2 were calculated, in a supercell of 80 atoms whose images lie 10.5 Å apart. There, at one mean-value k-point, away from Γ, VASP relaxed 16 defect structures with PBEsol, and then, with r²SCAN, the best at each charge that the defect held. A relaxation stops, often at its first step in the second functional, once it is predicted to gain under 4 meV more in the first or 8 meV in the second, and that gain is counted. One that runs out of steps may have up to 50 meV left. The size correction (after Kumagai and Oba) uses a static permittivity of 6.3 to 9.4 by axis.", "The remaining notes are on the crystal's structure and ground state.", "The gap in r²SCAN is typically 20 to 30% too narrow, by our tests."], "values": {"host_band_gap_eV": 6.79, "stable_charges": null, "transition_levels": [{"charges": "+1/0", "above_valence_band_eV": null, "below_conduction_band_eV": null}, {"charges": "0/-1", "above_valence_band_eV": 2.49, "below_conduction_band_eV": 4.29}, {"charges": "-1/-2", "above_valence_band_eV": 2.68, "below_conduction_band_eV": 4.1}], "formation_energy_with_fermi_level_at_valence_band_top_eV": {"+1": null, "0": 2.98, "-1": 5.47, "-2": 8.15}, "formation_energy_with_fermi_level_in_mid_gap_eV": 1.37, "growth_for_these_energies": {"favours_the_defect": "most", "chemical_potentials_from_elements_at_0_K_eV": {"O": -1.1}, "in_equilibrium_with": ["O₂ gas at 1000 K and 1 bar"]}, "opposite_growth": {"chemical_potentials_from_elements_at_0_K_eV": {"O": -2.87}, "in_equilibrium_with": ["elemental C", "solid CaCO₃ from the Materials Project", "solid CaO from the Materials Project"], "adds_to_formation_energy_eV": 1.76}, "unpaired_electrons": {"+1": 1, "0": 0, "-1": 1, "-2": 0}, "capture_of_a_carrier": {"charge_before": -1, "captures": "electron", "zero_phonon_line_eV": 4.1, "relaxation_energy_eV": null, "mean_phonon_energy_meV": null, "huang_rhys_factor": null, "classical_barrier_to_nonradiative_capture_eV": null, "emission_peak_if_radiative_eV": null, "emission_width_at_300_K_eV": null}}, "structure": {"cell": {"a": 5.246, "b": 6.393, "c": 7.343}, "sites": [["Sr", "2a", 0, 0.1115, 0], ["Ca", "2b", 0.5, 0.4823, 0.2947], ["C", "2a", 0, 0.4139, 0.5835], ["C", "2b", 0.5, 0.0383, 0.3222], ["O", "2a", 0, 0.2436, 0.6702], ["O", "2b", 0.5, 0.1504, 0.881], ["O", "4c", 0.211, 0.4923, 0.041], ["O", "4c", 0.2884, 0.1372, 0.2967]], "relaxed_in": "r²SCAN", "starting_structure": "a calculated one from the Materials Project"}, "ground_state": {"method": "r²SCAN", "program": "our DFT code", "energy_above_hull_meV_per_atom": 3, "magnetic_order": "none"}, "notes_on_the_results": {"notes": ["Aligned by the mean electrostatic potential, HSE06's valence-band top lies 0.88 eV below r²SCAN's, and its conduction-band bottom 0.43 eV above r²SCAN's, whose gap is 5.48 eV with the supercell's settings. Unless it is said below, a deep level stays put while those edges move, so its depth changes by that edge's shift.", "At a charge of −2, it has 1 C at 1.39 Å. At a charge of −1, with one unpaired electron and 60% of the atoms' spin on one O, it has 1 C at 1.42 Å. At a charge of 0, it has 1 O at 1.44 Å, and 2 O atoms have moved 0.7 Å away from it. At a charge of +1, with one unpaired electron and 41% of the atoms' spin on one O, it has 1 O at 1.36 Å.", "At a charge of +2 it or the atoms near it can rearrange, but the best such structure that was found seems to miss being stable by 0.05 eV (which isn't settled) where it comes nearest: it has 1 O at 1.38 Å.", "These energies put the crystal 3 meV per atom above its competing phases of other formulas, which is within the functional's error, so it is taken as level with them, which narrows the chemical potentials' range or fixes them. From its element at 0 K, whatever else that would form, it costs 1.10 eV less.", "Where a closed shell's last filled and first empty orbitals lay close in energy and were at least partly localised, our DFT code relaxed it in r²SCAN both without spin and as a triplet. For the charge of +2, where they lay 0.07 eV apart, the triplet puts a hole into the valence band, and so isn't counted as a state of the defect; its total energy is 0.33 eV lower than the closed shell's. With the true, wider gap the defect might hold such a triplet, so the spin at +2 is unsure in r²SCAN. No state with opposed spins and no net moment was sought.", "For the charge of +2 the higher spin is passed over only for how its spread carriers are counted. With the true, wider gap the defect might hold them otherwise than in r²SCAN, and that spin might then be the lower. So the energy at a charge of +2 turns on that, and isn't settled. That leaves the list of stable charges unsettled.", "At a charge of −1 the defect can capture an electron from the conduction-band bottom, which frees 4.10 eV. The energy that the atoms then give to phonons is too sensitive to the small forces that were left on the initial structure, so it isn't given, and nor is what follows from it. Any error in HSE06's gap passes into these energies. The electron is taken from its band's edge, though by this method it first traps itself in this crystal, by 1.77 eV, which would lower the zero-phonon line by as much.", "This method gives each carrier all of its band edge's move from r²SCAN to HSE06, or none of it, though a carrier may really take a part. Carriers that several atoms near the defect share are given none, which may leave the calculated state too low at a charge of +2 and +1. So the energy at a charge of +2 or +1 turns on that, and isn't settled. That leaves the list of stable charges and the level (+1/0) unsettled.", "These numbers aren't settled, and are only for information. The charges that came out stable are +1, 0, −1 and −2. With the Fermi level at the valence-band top, the formation energy came out at 2.26 eV at a charge of +2 and 2.21 eV at +1. Counted from the valence-band top, the runs put the level (+1/0) at 0.77 eV.", "O₂ is taken as no richer than at 1000 K and 1 bar, and all else is at 0 K. With the Fermi level less than 2.71 eV below the conduction-band bottom its energy is below zero, so it would form until it had pushed the Fermi level back.", "By this method, the last hole at a charge of +1 is bound hardly more deeply, if at all, than one that traps itself in the perfect crystal, which gains 0.97 eV with its self-interaction avoided. So it may belong or pass to the host, and that charge may not be stable. The charge −1 is stable by only 0.10 eV, which is within this method's error, so it may not be stable at all. Each charge's spin was chosen at a k-point that splits degenerate levels, and in PBEsol unless another came close there or a triplet was run as above, so a higher one may be the true one. Only its likeliest places were calculated, so a lower one may have been missed. Only the nearest neighbours are listed, so longer bonds may be left out. HSE06 often makes so wide a gap too narrow, by a few tenths of an eV or, in the widest, by over 2 eV, so levels may lie further from one edge or both than is given, and one just inside the true gap may be missed. The edges' error also passes into the formation energies of charged states, and of those with a shallow or localised carrier."]}, "run_times": {"this_property": ["Our DFT code, r²SCAN single point (20 atoms, 54 k-points): 20 s on 4 vCPUs (AMD EPYC).", "Our DFT code, HSE06 single point with band energies (20 atoms, 24 k-points, bands at 2 k-points): 55 s on 16 vCPUs (AMD EPYC).", "Our DFT code, r²SCAN single point with band energies (20 atoms, 72 k-points, bands at 4 k-points): 20 s on 4 vCPUs (AMD EPYC).", "Our DFT code, r²SCAN DFPT Γ-point phonons, permittivity and Born charges with their ground state (20 atoms, 54 k-points, further k-points of its own for the field's response): 51 s on 16 vCPUs (AMD EPYC).", "pydefect, finite-size charge corrections, 18 runs: 2 to 3 s each on 4 vCPUs (AMD EPYC), summing to 43 s.", "Our DFT code, r²SCAN relaxation of a supercell's atoms, to compare its spins, 2 runs (81 atoms, 1 k-point): 66 s (2 steps) and 4.4 min (spin-polarised, 5 steps) on 4 vCPUs (Intel Xeon).", "Its runs, timed or not, include those on the perfect crystal, and any on an element, but not those behind its hull of competing phases."]}}